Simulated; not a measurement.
{"formula": "InP", "crystal": "InP", "space_group": "F-43m", "property": "how much a point defect lowers the lattice thermal conductivity", "of": {"defect": "Nb on In's site", "site": "4a (0, 0, 0)", "charge": 2, "unpaired_electrons": 0, "guest's_distance_from_that_site_in_r²SCAN_Å": 0.0, "masses_amu": {"Nb": 92.9, "In": 114.8}, "1e20_per_cm3_as_percent_of_the_atoms": 0.26}, "series": ["Defects on In's site in InP, at a charge of +2, as scatterers of heat", "Nb on In's site in InP, at each charge, as a scatterer of heat", "Nb on In's site in different crystals, at a charge of +2, as a scatterer of heat"], "method": {"programs": "VASP 6.6.1 for the forces, phono3py 4.13 for three-phonon scattering and the Boltzmann equation, FourPhonon 1.3 for four-phonon scattering, and our own scripts for the sum over the three lowest branches, isotope scattering (by Tamura's formula), relaxations, force constants and T-matrix", "steps": ["The defect's spin and starting structure were taken from a separate search of ours in VASP, among several structures. By that search's energies in r²SCAN+rVV10, set against HSE06's band edges, this is its stable charge for Fermi levels from 0 to 0.33 eV above the valence-band top, in a gap of 1.42 eV.", "It was relaxed in r²SCAN in supercells of 64 and 216 sites, and from r²SCAN's structure in HSE06 and in PBEsol in 64, each at that method's own lattice constants, in a uniform background charge. Since one k-point can distort a defect in the small supercell, r²SCAN relaxed it there with 4 symmetric ones, and the force that one alone then leaves was taken out of the other two methods' relaxations. Its distances and stretching constants are given for the large supercell in r²SCAN, and for the small one in the other two.", "In each of those, force constants were calculated for the guest and its first neighbours, and for any far-moved or spin-bearing atoms and their neighbours, by moves of ±0.02 Å, with symmetry used for equivalent atoms. In r²SCAN's small supercell that was done for the nearest 17 atoms, out to about the second neighbours, and every method takes the outer ones' part from there. HSE06 and PBEsol take the change from the small supercell to the large one from r²SCAN. Further out, to about 12 Å, the change in the force constants comes from the defect's strain and the pure crystal's third-order constants.", "Each phonon's rate of scattering is the T-matrix's, which holds to all orders for one defect in an endless crystal (after Mingo and others, 2010). It's averaged over the defect's orientations, multiplied by the concentration, and added to the phonon's other rates. A rate that is given for a frequency is a weighted mean over the phonons within about 12% of it, each scaled to it as the fourth power (or within about 20% and as the square, for the pure crystal's). So near a sharp resonance it can be far from the rate at that very frequency. Mass and bonds interfere, so their separate parts don't add up to the whole. A resonance here is a frequency at which one scattering channel's phase shift rises through an odd multiple of π/2, where that channel scatters as strongly as it can. It may be sharp or very broad, and is counted only if the shift goes on by at least 0.1π before it falls back. The shifts are found with the crystal's spectrum smoothed over about 0.2% of its highest frequency, so a resonance that needs a sharper feature of that spectrum, such as a flat band's edge, isn't counted. In 200 tests on coarser grids of frequencies and wavevectors, 96% gave the same result within 3%. In the others the lowest resonance moved by up to 60%, or was found on only one grid.", "The pure crystal was relaxed in each method, at 0 K and with no thermal expansion. HSE06's was relaxed in r²SCAN with the hybrid's change in the forces and stress added, as found in a supercell of 64 atoms.", "Its harmonic force constants come from moving each atom by ±0.02 Å, in r²SCAN in a supercell of 216 atoms. HSE06's and PBEsol's are those, plus the method's own difference from r²SCAN in 64 atoms. Each supercell has one k-point, away from Γ, and a cutoff of 420 eV. The host's In has its d shell in the PAW core. The dipoles' long-range part has VASP's Born charges in PBEsol, and the electronic permittivity in r²SCAN from our DFT code. It's multiplied by 1.01 in HSE06 and 0.87 in PBEsol, as fitted to their distant force constants.", "Its third- and fourth-order constants were fitted to the forces in small, randomly shaken supercells, in r²SCAN and in PBEsol. HSE06 has no fit of its own. It takes r²SCAN's, with the third order multiplied by 1.04, the ratio of the two methods' cubic forces in one shaken supercell.", "The conductivity is the lattice's alone, with three-phonon, four-phonon and natural isotope scattering, and is a mean over directions unless one is named. Relaxation times were summed over a mesh of 29,791 wavevectors, except in the three lowest branches, which our own script summed over 6,000 distinct ones that crowd towards Γ. There the three- and four-phonon rates are interpolated, with the three-phonon ones near Γ calculated on meshes two and four times as fine. For longer waves than were calculated, both are taken to fall as the square of the frequency. What the full solution of the Boltzmann equation adds to the relaxation times' result was taken from a mesh of 9,261 wavevectors, and the tunnelling between branches was added."], "known_error": "This method missed our pass mark against measurements at 300 K. For 11 impurities that give few free carriers, r²SCAN's added thermal resistivity is typically off by a factor of 1.6, either way, where the mark was 1.5. The worst three are off by 2.5 to 3, and the conductivity itself typically by 22%. Of 21 pairs of their samples that differ clearly, 15 are in the right order. A twelfth impurity gave no result. It's much worse for dopants that give free carriers. For five in Si, 3C-SiC and GaN, the measured added resistivity is typically four times r²SCAN's, and can be far more, probably because the carriers' own scattering is left out. So these values aren't those of a crystal with that many free carriers. The change in the force constants is cut off beyond the nearest atoms, in every method alike. Against r²SCAN's own forces for a frozen sound wave, on ten dopants, that put the bonds' part of the scattering off by about 10% in the middle of the acoustic band, and by a typical factor of 1.5 (2.7 at worst) at the lowest frequencies tested, either way. Against published calculations of 12 defects, r²SCAN's added resistivity is within 40% for nine. For three shallow dopants it's about two to four times smaller than theirs, which we haven't explained."}, "results": {"r²SCAN": {"mean_conductivity_at_300_K_without_free_carriers_W_per_m_K": {"pure": 63.4, "1e17 per cm³": 63.2, "1e18 per cm³": 61.6, "1e19 per cm³": 50.5, "1e20 per cm³": 25.4, "1e21 per cm³": 10.4}, "defects_per_cm3_that_lower_it_by": {"a tenth": 4e+18, "half": 5.4e+19}, "with_1e20_defects_per_cm3": {"fall_at_300_K_percent": 60, "added_thermal_resistivity_at_300_K_m_K_per_kW": 24, "conductivity_at_300_K_with_part_of_the_scattering_W_per_m_K": {"the change of mass alone": 56.3, "the change of the bonds alone": 25.7}, "other_conductivities_W_per_m_K": {"at 200 K": {"pure": 114, "with_defects": 35.1}, "at 400 K": {"pure": 41.8, "with_defects": 20.2}, "at 600 K": {"pure": 23.1, "with_defects": 14.3}, "with boundaries that limit free paths to 20 nm, at 300 K": {"pure": 5.05, "with_defects": 3.59}, "with boundaries that limit free paths to 100 nm, at 300 K": {"pure": 14.2, "with_defects": 7.68}, "with boundaries that limit free paths to 1000 nm, at 300 K": {"pure": 36.9, "with_defects": 15.0}}, "below_which_half_of_the_heat_is_carried_by_relaxation_times_at_300_K": {"frequency_THz": {"pure": 1.5}, "free_path_nm": {"pure": 620}}, "mean_scattering_rates_of_phonons_at_300_K_per_ns": {"0.5 THz": {"by_the_defects": 0.065, "by_their_mass_alone": 0.0019, "by_their_bonds_alone": 0.063, "in_the_pure_crystal": 1.2}, "1 THz": {"by_the_defects": 1.8, "by_their_mass_alone": 0.041, "by_their_bonds_alone": 1.8, "in_the_pure_crystal": 5.0}, "1.5 THz": {"by_the_defects": 21, "by_their_mass_alone": 0.42, "by_their_bonds_alone": 21, "in_the_pure_crystal": 5.9}, "2 THz": {"by_the_defects": 53, "by_their_mass_alone": 3.4, "by_their_bonds_alone": 52, "in_the_pure_crystal": 20}}}, "lowest_resonance": {"frequency_THz": 2.9}, "the_guest's_neighbours": [{"to": "4 P", "distance_Å": 2.41, "stretching_constant_eV_per_Å2": 8.8}], "In's_neighbours_in_the_pure_crystal": [{"to": "4 P", "distance_Å": 2.58, "stretching_constant_eV_per_Å2": 5.6}], "principal_stiffnesses_against_moving_that_atom_alone_eV_per_Å2": {"Nb": [16.4, 16.4, 16.4], "In in the pure crystal": [9.1, 9.1, 9.1]}}, "HSE06": {"mean_conductivity_at_300_K_without_free_carriers_W_per_m_K": {"pure": 70.2, "1e17 per cm³": 69.9, "1e18 per cm³": 67.8, "1e19 per cm³": 53.8, "1e20 per cm³": 25.8, "1e21 per cm³": 10.3}, "defects_per_cm3_that_lower_it_by": {"a tenth": 3.3e+18, "half": 4.4e+19}, "with_1e20_defects_per_cm3": {"fall_at_300_K_percent": 63, "added_thermal_resistivity_at_300_K_m_K_per_kW": 25, "conductivity_at_300_K_with_part_of_the_scattering_W_per_m_K": {"the change of mass alone": 62.3, "the change of the bonds alone": 25.9}, "other_conductivities_W_per_m_K": {"at 200 K": {"pure": 124, "with_defects": 35.3}, "at 400 K": {"pure": 46.4, "with_defects": 20.7}, "at 600 K": {"pure": 26.5, "with_defects": 15.0}, "with boundaries that limit free paths to 20 nm, at 300 K": {"pure": 5.17, "with_defects": 3.59}, "with boundaries that limit free paths to 100 nm, at 300 K": {"pure": 14.8, "with_defects": 7.61}, "with boundaries that limit free paths to 1000 nm, at 300 K": {"pure": 39.8, "with_defects": 14.8}}, "below_which_half_of_the_heat_is_carried_by_relaxation_times_at_300_K": {"frequency_THz": {"pure": 1.6}, "free_path_nm": {"pure": 690}}, "mean_scattering_rates_of_phonons_at_300_K_per_ns": {"0.5 THz": {"by_the_defects": 0.07, "by_their_mass_alone": 0.0017, "by_their_bonds_alone": 0.068, "in_the_pure_crystal": 1.1}, "1 THz": {"by_the_defects": 1.8, "by_their_mass_alone": 0.035, "by_their_bonds_alone": 1.8, "in_the_pure_crystal": 4.9}, "1.5 THz": {"by_the_defects": 19, "by_their_mass_alone": 0.32, "by_their_bonds_alone": 19, "in_the_pure_crystal": 4.6}, "2 THz": {"by_the_defects": 55, "by_their_mass_alone": 2.6, "by_their_bonds_alone": 54, "in_the_pure_crystal": 17}}}, "lowest_resonance": "none up to 3.5 THz, below which over 90% of the pure crystal's heat is carried", "the_guest's_neighbours": [{"to": "4 P", "distance_Å": 2.41, "stretching_constant_eV_per_Å2": 8.7}], "In's_neighbours_in_the_pure_crystal": [{"to": "4 P", "distance_Å": 2.56, "stretching_constant_eV_per_Å2": 5.8}], "principal_stiffnesses_against_moving_that_atom_alone_eV_per_Å2": {"Nb": [16.7, 16.7, 16.7], "In in the pure crystal": [9.4, 9.4, 9.4]}}, "PBEsol": {"mean_conductivity_at_300_K_without_free_carriers_W_per_m_K": {"pure": 52.4, "1e17 per cm³": 52.3, "1e18 per cm³": 50.8, "1e19 per cm³": 40.8, "1e20 per cm³": 20.8, "1e21 per cm³": 8.86}, "defects_per_cm3_that_lower_it_by": {"a tenth": 3.5e+18, "half": 5.1e+19}, "with_1e20_defects_per_cm3": {"fall_at_300_K_percent": 60, "added_thermal_resistivity_at_300_K_m_K_per_kW": 29, "conductivity_at_300_K_with_part_of_the_scattering_W_per_m_K": {"the change of mass alone": 47.0, "the change of the bonds alone": 21.0}, "other_conductivities_W_per_m_K": {"at 200 K": {"pure": 97.6, "with_defects": 29.2}, "at 400 K": {"pure": 34.2, "with_defects": 16.5}, "at 600 K": {"pure": 18.5, "with_defects": 11.4}, "with boundaries that limit free paths to 20 nm, at 300 K": {"pure": 4.65, "with_defects": 3.21}, "with boundaries that limit free paths to 100 nm, at 300 K": {"pure": 12.4, "with_defects": 6.45}, "with boundaries that limit free paths to 1000 nm, at 300 K": {"pure": 30.6, "with_defects": 12.0}}, "below_which_half_of_the_heat_is_carried_by_relaxation_times_at_300_K": {"frequency_THz": {"pure": 1.4}, "free_path_nm": {"pure": 630}}, "mean_scattering_rates_of_phonons_at_300_K_per_ns": {"0.5 THz": {"by_the_defects": 0.11, "by_their_mass_alone": 0.0022, "by_their_bonds_alone": 0.11, "in_the_pure_crystal": 1.5}, "1 THz": {"by_the_defects": 3.7, "by_their_mass_alone": 0.051, "by_their_bonds_alone": 3.6, "in_the_pure_crystal": 4.5}, "1.5 THz": {"by_the_defects": 44, "by_their_mass_alone": 0.64, "by_their_bonds_alone": 44, "in_the_pure_crystal": 9.6}, "2 THz": {"by_the_defects": 70, "by_their_mass_alone": 4.5, "by_their_bonds_alone": 70, "in_the_pure_crystal": 27}}}, "lowest_resonance": {"frequency_THz": 2.2}, "the_guest's_neighbours": [{"to": "4 P", "distance_Å": 2.4, "stretching_constant_eV_per_Å2": 9.0}], "In's_neighbours_in_the_pure_crystal": [{"to": "4 P", "distance_Å": 2.57, "stretching_constant_eV_per_Å2": 5.6}], "principal_stiffnesses_against_moving_that_atom_alone_eV_per_Å2": {"Nb": [16.3, 16.3, 16.3], "In in the pure crystal": [8.9, 8.9, 8.9]}}}, "agreement": "At 300 K, 1e20 of these defects per cm³ lower the mean conductivity by 60% in r²SCAN, 63% in HSE06 and 60% in PBEsol. So the methods roughly agree on the added resistivity, whose largest value is 1.23 times the smallest. Beside that of the In that it replaces, the guest's mean stiffness is 80% higher in r²SCAN, 78% higher in HSE06 and 83% higher in PBEsol. In every method the change of the bonds alone scatters more than that of mass. The lowest resonance is at 2.9 THz in r²SCAN and 2.2 THz in PBEsol, but HSE06 has none in the range that was searched.", "structure": {"host": {"cell_in_Å": {"r²SCAN": {"a": 5.947}, "HSE06": {"a": 5.922}, "PBEsol": {"a": 5.932}}, "sites_in_r²SCAN": [["In", "4a", 0.0, 0.0, 0.0], ["P", "4c", 0.25, 0.25, 0.25]], "starting_structure": "a measured one from the Crystallography Open Database"}, "the_guest's_place_in_r²SCAN_as_fractions_of_the_cell": [0.0, 0.0, 0.0], "nearby_atoms_in_r²SCAN_in_Å_from_the_guest_with_x_along_a_and_y_in_the_plane_of_a_and_b": [["Nb", 0.0, 0.0, 0.0], ["P", 1.39, 1.39, 1.39], ["P", -1.39, -1.39, 1.39], ["P", -1.39, 1.39, -1.39], ["P", 1.39, -1.39, -1.39], ["In", 2.99, 2.99, -0.04], ["In", -2.99, -2.99, -0.04], ["In", -2.99, -0.04, -2.99], ["In", 0.04, 2.99, -2.99], ["In", 2.99, -0.04, 2.99], ["In", 0.04, -2.99, 2.99], ["In", 2.99, -2.99, 0.04], ["In", -0.04, -2.99, -2.99], ["In", 2.99, 0.04, -2.99], ["In", -2.99, 2.99, 0.04], ["In", -2.99, 0.04, 2.99], ["In", -0.04, 2.99, 2.99]]}, "notes": {"on all the methods": ["These values are for this defect alone, spread at random, with no clusters or precipitates. The higher concentrations may be far more than the crystal can dissolve.", "A charged defect comes with free carriers or with other defects that balance its charge, and their own scattering is left out, as is any heat that carriers conduct. For a shallow dopant, the free carriers can scatter more than the dopant does.", "The charge's pull on the ions is included only within the supercell. In 16 tests in r²SCAN, carrying it on to 11 Å by Coulomb's law typically raised the added resistivity by about 10% (from −4 to +21%), so it's probably a little low here, unless other charges screen that pull. The rates at the lowest frequencies typically rose by half, and at most nearly threefold, while some others fell. In 56 more tests it moved the lowest resonance by over 10% in about a tenth, and at most by a factor of two.", "Spin–orbit coupling is left out.", "In r²SCAN, the added resistivity at 1e20 per cm³ changes by 1.8% without the finest mesh of wavevectors, by relaxation times, and by 6% if the second neighbours' own force constants come from the strain alone.", "In the small supercell, one k-point leaves a force of up to 0.11 eV/Å in r²SCAN on the structure that was relaxed with several. So the defect feels its periodic images strongly there, and the other methods' differences from r²SCAN are less sure.", "The pure crystal's own force constants and scattering rates were calculated once beforehand, in 161 core-hours, which the runs below leave out.", "VASP prints its BRMIX warning once in a charged cell's first, rough run, since that starts from neutral atoms' density. That one is harmless."], "on r²SCAN": ["Left free, it lost some of the symmetry of r²SCAN's structure in the small supercell, but gained under 1 meV by that. The single k-point lacks that symmetry too and is the likely cause, so it was relaxed again with the symmetry held, and that is the structure used."]}, "run_times": ["r²SCAN relaxation in VASP, 3 runs (64 to 216 atoms): 395 to 1,445 s each on 32 vCPUs (AMD EPYC).", "r²SCAN relaxation in VASP (64 atoms): 62 s on 16 vCPUs (AMD EPYC).", "r²SCAN force constants in VASP (64 atoms): 671 s on 16 vCPUs (Intel Xeon).", "the change in the force constants, and the supercell's stability, 4 runs: 1 to 2 s each on 4 vCPUs (AMD EPYC, Intel Xeon).", "r²SCAN force constants in VASP, 2 runs (216 atoms): 1,449 to 2,515 s each on 32 vCPUs (AMD EPYC, Intel Xeon).", "the T-matrix, and the Boltzmann equation in phono3py, 3 runs: 322 to 335 s each on 16 vCPUs (AMD EPYC, Intel Xeon).", "the scattering's phase shifts, for any resonances, 3 runs: 71 to 98 s each on 16 vCPUs (AMD EPYC, Intel Xeon).", "HSE06 relaxation in VASP (64 atoms): 349 s on 16 vCPUs (AMD EPYC).", "HSE06 force constants in VASP (64 atoms): 1,762 s on 16 vCPUs (AMD EPYC).", "PBEsol relaxation in VASP, 2 runs (64 atoms): 331 to 339 s each on 16 vCPUs (AMD EPYC).", "PBEsol force constants in VASP (64 atoms): 298 s on 16 vCPUs (Intel Xeon)."]}